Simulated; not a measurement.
{"formula": "Ag2CdSiSeS3", "space_group": "Cm", "property": "a calculation that gave no result", "of": {"calculation": "a switching path"}, "method": {"name": "a switching path, for the crystal as relaxed in r²SCAN", "program": "The DFT code for the ground state"}, "notes": ["The remaining notes are on the crystal's structure and ground state.", "r²SCAN puts Cu's and Ag's filled d levels too high, so such a compound's gap is typically 0.6 to 1.1 eV too narrow, and can close."], "structure": {"cell": {"a": 8.005, "b": 7.876, "c": 7.055, "beta": 124.02}, "sites": [["Ag", "4b", 0, 0.2284, 0], ["Cd", "2a", 0.4811, 0, 0.4862], ["Si", "2a", 0.9773, 0, 0.4823], ["Se", "2a", 0.321, 0, 0.7285], ["S", "2a", 0.8676, 0, 0.6972], ["S", "4b", 0.3756, 0.2827, 0.2621]], "relaxed_in": "r²SCAN", "starting_structure": "a calculated one from the Open Quantum Materials Database"}, "ground_state": {"method": "r²SCAN", "program": "dft", "energy_above_hull_meV_per_atom": 25, "magnetic_order": "none"}, "notes_on_the_results": {"notes": ["The polarisation would be the change from a reference, a non-polar structure halfway to the reversed crystal, and each one that DFT was given couldn't be relaxed, or changed too far as it relaxed. The search found only far references, which take a large shear, or a shift of over 1.2 Å for some atom or 0.56 Å as a root mean square. A real crystal may well not switch by so long a route."]}, "run_times": {"this_calculation": ["r²SCAN relaxation (8 atoms, 60 k-points, 21 steps): 44 s on 4 vCPUs (AMD EPYC).", "r²SCAN relaxation (8 atoms, 224 k-points, 7 steps): 18 s on 16 vCPUs (AMD EPYC).", "r²SCAN single point (8 atoms, 480 k-points): 13 s on 16 vCPUs (Intel Xeon).", "Together these used 11 vCPU-minutes."]}}